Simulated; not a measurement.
{"formula": "BaCaMgSb2", "space_group": "Cmc2_1", "property": "dielectric response", "method": {"name": "r²SCAN perturbation theory for the field, and r²SCAN+rVV10 finite displacements for the vibrations, at 0 K", "program": "dft", "known_error": "In our tests against measurements, in r²SCAN, electronic permittivities of main-group and closed-shell compounds were typically 4% too high (65 crystals), and static ones under 20 were 4% off (85, mostly measured at room temperature)."}, "notes": ["In our tests on crystals that have gaps under 1.5 eV and no Pb or Bi, the electronic permittivity was up to 40% off.", "The indices and the reflectance, at normal incidence, hold well below the gap and above the vibrations, and the polarisability is by Clausius and Mossotti's relation. A single permittivity is a mean over directions, and the single index and the reflectance follow from the mean electronic permittivity. The principal indices are listed lowest first, and the birefringence is their spread.", "Tensors have x along a and y in the plane of a and b, and a Born tensor is that of the atom at its site's listed position, with a row for each direction of the field. An element's sites are numbered in the structure's order.", "The listed frequencies are harmonic, at Γ and transverse, with each degenerate set given once. Stability away from Γ wasn't calculated.", "The static permittivity is for a cell that keeps its shape, so it leaves out any part from a piezoelectric strain.", "The values leave out spin–orbit coupling.", "The remaining notes are on the crystal's structure and ground state.", "Without spin–orbit coupling, a narrow gap in r²SCAN+rVV10 of a compound of Sb, Te, Hg or Tl can be too wide as well as too narrow."], "caution": "Some of these results are doubtful; see the notes after them.", "structure": {"cell": {"a": 4.768, "b": 18.712, "c": 7.408}, "sites": [["Ba", "4a", 0, 0.1978, 0], ["Ca", "4a", 0, 0.0208, 0.2875], ["Mg", "4a", 0, 0.4068, 0.117], ["Sb", "4a", 0, 0.1643, 0.5167], ["Sb", "4a", 0, 0.4425, 0.5036]], "relaxed_in": "r²SCAN+rVV10", "starting_structure": "a guess, made by putting other elements into another crystal's structure, and relaxing or resizing it with learned potentials"}, "values": {"static_permittivity": 16.6, "electronic_permittivity": 9.14, "ionic_permittivity": 7.45, "refractive_index": 3.02, "principal_refractive_indices": [2.995, 3.032, 3.04], "birefringence": 0.045, "reflectance_below_the_gap": 0.253, "electronic_polarisability_Å3_per_formula_unit": 28.8, "static_permittivity_tensor": [[15.3, 0, 0], [0, 16.8, 0], [0, 0, 17.6]], "electronic_permittivity_tensor": [[9.24, 0, 0], [0, 9.19, 0], [0, 0, 8.97]], "born_charges_e": [{"site": "Ba", "mean": 2.69, "tensor": [[2.44, 0, 0], [0, 3.37, 0.17], [0, 0.26, 2.26]]}, {"site": "Ca", "mean": 2.09, "tensor": [[2.46, 0, 0], [0, 1.71, 0.24], [0, 0.12, 2.09]]}, {"site": "Mg", "mean": 1.61, "tensor": [[1.82, 0, 0], [0, 1.4, 0.2], [0, -0.01, 1.62]]}, {"site": "Sb1", "mean": -3.2, "tensor": [[-3.19, 0, 0], [0, -3.49, 0.15], [0, -0.04, -2.93]]}, {"site": "Sb2", "mean": -3.19, "tensor": [[-3.53, 0, 0], [0, -3.0, -0.25], [0, -0.14, -3.04]]}], "infrared_active_frequencies_cm-1": [58, 62, 62, 76, 80, 83, 95, 98, 102, 109, 114, 120, 143, 160, 167, 171, 173, 183, 231, 249, 249, 262], "permittivity_that_each_adds": [1.15, 0.1, 0.01, 0.6, 0.08, 0.2, 0.07, 0.3, 1.18, 0.67, 0.01, 0.04, 0.54, 0.31, 0.09, 1.18, 0.19, 0.32, 0.03, 0.15, 0.03, 0.19], "other_optical_frequencies_cm-1": [61, 86, 105, 154, 261], "highest_polar_longitudinal_frequency_cm-1": 272}, "ground_state": {"method": "r²SCAN+rVV10", "program": "dft", "energy_above_hull_meV_per_atom": 0, "magnetic_order": "none"}, "notes_on_the_results": {"notes": ["The least direct gap is only 0.85 eV in r²SCAN+rVV10, whose gaps are usually too narrow, so the electronic permittivity and the figures that grow with it may be too large. In our tests r²SCAN's ε∞ was 7% above measurement in GaAs, but 29% in Cu₂O, whose band edge has d states.", "Of the 7.45 that the ions add to the mean permittivity, 1.18 comes from the vibration at 171 cm⁻¹ (kinetic energy 75% Ca and 23% Sb), 1.18 from that at 102 cm⁻¹ (53% Sb and 46% Ba) and 1.15 from that at 58 cm⁻¹ (65% Ba and 27% Sb). The polar vibrations' mean frequency, weighted by what each adds and taken over inverse squares, is 95 cm⁻¹.", "The lowest optical vibration's kinetic energy is 65% Ba and 27% Sb, and the highest one's 86% Mg."]}, "run_times": {"this_property": ["r²SCAN+rVV10 finite-difference Γ-point phonons with their ground state (10 atoms, 80 k-points): 1.7 min on 16 vCPUs (AMD EPYC).", "r²SCAN DFPT permittivity and Born charges with their ground state (10 atoms, 80 k-points, 270-point k-mesh for the density and further k-points of its own for the field's response): 1.8 min on 16 vCPUs (AMD EPYC).", "Together these used 55 vCPU-minutes."]}}